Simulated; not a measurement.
{"formula": "FeAs", "space_group": "Pnma", "property": "orbital make-up of the electronic states", "method": {"name": "r²SCAN, with Löwdin's projections of the states", "program": "our DFT code", "known_error": "In our tests on 61 crystals, our DFT code and VASP agreed within 0.05 eV on a centre and 1 point on a share nine times in ten, but another choice of orbitals often changes a share by 10 to 60% of itself, and typically moves a centre by 0.1 eV, or by 0.3 for an early metal's d and 0.7 for a metal's p."}, "notes": ["Our DFT code projects the states on free atoms' orbitals, made orthogonal by Löwdin's method, and our own script averages over energy, so counts and shares are approximate.", "A shell's centre is the mean energy of the middle 80% of its filled states, over all its element's atoms, and its marks are the means around their 10% and 90% points. Its count includes its share of the bonds, so a formally empty shell has one too.", "Energies are from the Fermi level, and states are counted down to −12 eV, or −17 for As 4s and As 4p. A shell may have gaps between its marks, so its centre is a mean and needn't be a level. Weight in a distant band can pull a mark far out, and the centre too.", "Densities of states are of both spins, and are converged to about 5%, except beside narrow peaks and in dips. Those at the Fermi level are averaged over about 0.1 eV, so beside a steep edge they take in its tail.", "The rest of the states lies in shells that aren't named, such as most elements' outer s, or in no orbital, as between the atoms. Most metals' empty p shells aren't projected on, so their neighbours' counts and shares take in part of that weight.", "The remaining notes are on the crystal's structure and ground state.", "r²SCAN can give a metal moments that are too large, or that the real one lacks, and can choose the wrong order."], "values": {"filled_shells": {"Fe 3d": {"electrons_per_atom": 6.9, "centre_eV": -2.35, "lower_mark_eV": -4.6, "upper_mark_eV": -0.5}, "As 4s": {"electrons_per_atom": 1.7, "centre_eV": -11.89, "lower_mark_eV": -13.7, "upper_mark_eV": -7.5}, "As 4p": {"electrons_per_atom": 3.7, "centre_eV": -4.35, "lower_mark_eV": -7.2, "upper_mark_eV": -1.7}}, "states_at_the_fermi_level_per_eV_per_atom": 0.075, "mean_states_per_eV_per_atom_in_ranges_from_the_fermi_level": {"−1.5 to 0 eV": 0.84, "−0.3 to 0 eV": 0.36, "0 to 0.3 eV": 0.043, "0 to 1.5 eV": 0.59}, "shares_at_the_fermi_level_percent": {"Fe 3d": 80, "As 4p": 14, "As 4s": 1, "the rest": 5}, "states_at_the_fermi_level_per_eV_per_atom_of_its_element": {"Fe 3d": 0.12, "As 4s": 0.001, "As 4p": 0.022}}, "structure": {"cell": {"a": 5.531, "b": 3.336, "c": 6.077}, "sites": [["Fe", "4c", 0.0041, 0.25, 0.2044], ["As", "4c", 0.2065, 0.25, 0.5745]], "relaxed_in": "r²SCAN", "starting_structure": "a measured one from the Crystallography Open Database"}, "ground_state": {"method": "r²SCAN", "program": "our DFT code", "energy_above_hull_meV_per_atom": 0, "magnetic_order": "antiferromagnetic"}, "notes_on_the_results": {"notes": ["Within 1.5 eV of the Fermi level the density of states, per eV and atom and averaged over about 0.1 eV, is highest (1.48) at −0.45 eV. It stays above half of that from −0.93 to −0.23 eV. Within 1.5 eV of the Fermi level it is lowest (0.036) at +0.15 eV."]}, "run_times": {"this_property": ["Our DFT code, r²SCAN single point with density of states (8 atoms, 462 k-points, 2,640-point k-mesh for the density of states, spin-polarised): 74 s on 16 vCPUs (AMD EPYC)."]}}